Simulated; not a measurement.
{"formula": "Mg2P2O7", "space_group": "C2/m", "property": "point defect", "of": {"defect": "C on O's site", "site": ["O", "2c", 0, 0, 0.5]}, "method": {"name": "r²SCAN supercell at one k-point, searched from several starting structures in PBEsol, relaxed in VASP, given its energies by single points in our DFT code, corrected for its size, and set against HSE06's band edges", "program": "VASP 6.6.1 for the supercells' structures, with our DFT code for their energies, our DFT code for the band edges and the permittivity, and pydefect 0.10.1 for the correction", "known_error": "Twenty-four acceptors' levels were 0.26 eV from measured ones on average, and mostly too deep; formation energies were 0.5 eV off for Schottky and Frenkel pairs, nearly all in halides, and a like calculation of neutral oxygen vacancies was 0.8 eV off. All those tests but the oxygen vacancies' had VASP's energies for the supercells, and not our DFT code's. The cells weren't relaxed again in our DFT code, which would usually change the energies only slightly. A capture's relaxation and emission peak are more sensitive to that."}, "notes": ["The remaining notes are on the crystal's structure and ground state.", "The gap in r²SCAN is typically 20 to 30% too narrow, by our tests."], "caution": "Some of these results are doubtful; see the notes after them.", "structure": {"cell": {"a": 6.462, "b": 8.288, "c": 4.507, "beta": 103.66}, "sites": [["Mg", "4g", 0, 0.3121, 0], ["P", "4i", 0.2198, 0, 0.4065], ["O", "2c", 0, 0, 0.5], ["O", "4i", 0.3811, 0, 0.7131], ["O", "8j", 0.2264, 0.1524, 0.2203]], "relaxed_in": "r²SCAN", "starting_structure": "a calculated one from the Materials Project"}, "values": {"host_band_gap_eV": 7.5, "stable_charges": [2, 1, 0, -1, -2], "transition_levels": [{"charges": "+2/+1", "above_valence_band_eV": 1.27, "below_conduction_band_eV": 6.22}, {"charges": "+1/0", "above_valence_band_eV": 2.62, "below_conduction_band_eV": 4.87}, {"charges": "0/-1", "above_valence_band_eV": 2.85, "below_conduction_band_eV": 4.65}, {"charges": "-1/-2", "above_valence_band_eV": 4.44, "below_conduction_band_eV": 3.06}], "formation_energy_with_fermi_level_at_valence_band_top_eV": {"+2": null, "+1": 1.91, "0": 4.54, "-1": 7.39, "-2": 11.82}, "formation_energy_with_fermi_level_in_mid_gap_eV": 3.64, "growth_for_these_energies": {"favours_the_defect": "most", "chemical_potentials_from_elements_at_0_K_eV": {"C": 0.0, "O": -3.42}, "in_equilibrium_with": ["elemental C", "elemental P", "solid Mg₃(PO₄)₂ from the Materials Project"]}, "unpaired_electrons": {"+2": null, "+1": 1, "0": 0, "-1": 1, "-2": 0}, "capture_of_a_carrier": {"charge_before": -2, "captures": "hole", "zero_phonon_line_eV": 4.44, "relaxation_energy_eV": 1.41, "mean_phonon_energy_meV": 81, "huang_rhys_factor": 17.4, "classical_barrier_to_nonradiative_capture_eV": 1.62, "emission_peak_if_radiative_eV": 3.02, "emission_width_at_300_K_eV": 0.83}}, "ground_state": {"method": "r²SCAN", "program": "our DFT code", "energy_above_hull_meV_per_atom": 0, "magnetic_order": "none"}, "notes_on_the_results": {"notes": ["Charges from +2 to −2 were calculated, in a supercell of 88 atoms whose images lie 9.8 Å apart. There, at one mean-value k-point, away from Γ, VASP relaxed 16 defect structures with PBEsol, and then, with r²SCAN, the best at each charge that the defect held. A relaxation stops, often at its first step in the second functional, once it is predicted to gain under 4 meV more in the first or 8 meV in the second, and that gain is counted. One that runs out of steps may have up to 50 meV left. The size correction (after Kumagai and Oba) uses a static permittivity of 6.1 to 11.6 by axis. Of three sites it is on the one that is lowest at a charge of −2, by 0.87 and 2.93 eV in PBEsol. Its other charges were started only there, and on another site its levels may differ.", "Aligned by the mean electrostatic potential, HSE06's valence-band top lies 0.88 eV below r²SCAN's, and its conduction-band bottom 0.31 eV above r²SCAN's, whose gap is 6.31 eV with the supercell's settings. Unless it is said below, a deep level stays put while those edges move, so its depth changes by that edge's shift.", "The formation energies and levels are from single points in our DFT code with r²SCAN, at the same k-point, on the structures that VASP relaxed: the perfect cell's and the defect's at charges of +2, +1, 0, −1 and −2. The elements' energies are our DFT code's too, as the chemical potentials are. The structures, the spins, the orbitals that decide which states count and the relaxation that follows a capture are VASP's. So are r²SCAN's own gap and band edges above, and the energy by which the perfect crystal traps a carrier, which therefore compares only roughly with the energies here.", "At a charge of −2, it has 2 P at 1.66 Å and 2 Mg at 2.31 Å, where O had 2 P at 1.57 Å, and lies 0.7 Å off the site, and one O atom has moved 0.7 Å towards the defect's site. At a charge of −1, with one unpaired electron and 65% of the atoms' spin on one C, it has 2 P at 1.69 Å, where O had 2 P at 1.57 Å, and lies 0.6 Å off the site, and one O atom has moved 0.7 Å towards the defect's site. At a charge of 0, it has 2 P at 1.67 Å, where O had 2 P at 1.57 Å. At a charge of +1, with one unpaired electron and 64% of the atoms' spin on one C, it has 1 O at 1.48 Å and 2 P at 1.67 to 1.78 Å, where O had 2 P at 1.57 Å, and lies 0.3 Å off the site. At a charge of +2, it has 1 O at 1.32 Å and 1 P at 1.76 Å, where O had 2 P at 1.57 Å (of which 1 P is now 1.89 Å away), and lies 0.5 Å off the site.", "At a charge of −2 the defect can capture a hole from the valence-band top, which frees 4.44 eV. The atoms then move, by 2.5 amu^½ Å in mass-weighted distance, and give 1.41 eV to phonons, so the emission peaks at 3.02 eV. Of that relaxation, 0.47 eV is the correction for the cell's size, mostly for the ions' polarisation beyond it. The motion and its forces are only those within the cell. By the forces that set off that motion, the phonons' mean energy is 81 meV, and so the Huang–Rhys factor is 17. That makes the band 0.80 eV wide at half its height in the cold, and 0.83 eV at 300 K. The two states' parabolas cross 1.6 eV up, which is the classical barrier to capture without light. Any error in HSE06's gap passes into these energies. Stiff modes rule the phonons' mean energy, so the Huang–Rhys factor is a lower bound. The hole is taken from its band's edge, though by this method it first traps itself in this crystal, by 0.99 eV, which would lower the zero-phonon line by as much. In our tests in GaN, this method's emission peaks were 0.15 to 0.9 eV too low.", "O₂ is taken as no richer than at 1000 K and 1 bar, and all else is at 0 K. With the Fermi level less than 1.58 eV below the conduction-band bottom its energy is below zero, so it would form until it had pushed the Fermi level back.", "By this method, the last hole at a charge of +2 is bound hardly more deeply, if at all, than one that traps itself in the perfect crystal, which gains 0.99 eV with its self-interaction avoided. So it may belong or pass to the host, and that charge may not be stable. The charge 0 is stable by only 0.11 eV, which is within this method's error, so it may not be stable at all. Only the nearest neighbours are listed, so longer bonds may be left out. HSE06 often makes so wide a gap too narrow, by a few tenths of an eV or, in the widest, by over 2 eV, so levels may lie further from one edge or both than is given, and one just inside the true gap may be missed. The edges' error also passes into the formation energies of charged states, and of those with a shallow or localised carrier.", "Another form of this crystal is 4 meV per atom lower, so this one may be unstable to a distortion that this supercell can't hold.", "With two or more holes, this defect may have a lower structure than the search found, since the atoms around it can then bond or move in more ways than were tried. So the values that this is likeliest to change aren't given, and the others are for the structures that were found."]}, "run_times": {"this_property": ["Our DFT code, r²SCAN single point, 7 runs: from 5 s (11 atoms, 80 k-points) to 2.0 min (88 atoms, 1 k-point, spin-polarised, charged cell) on 4 vCPUs, summing to 7.2 min.", "Our DFT code, HSE06 single point with band energies (11 atoms, 48 k-points, bands at 2 k-points): 16 s on 16 vCPUs (AMD EPYC).", "Our DFT code, r²SCAN single point with band energies (11 atoms, 192 k-points, bands at 4 k-points): 6 s on 4 vCPUs (AMD EPYC).", "Our DFT code, r²SCAN DFPT Γ-point phonons, permittivity and Born charges with their ground state (11 atoms, 80 k-points, further k-points of its own for the field's response): 13 s on 16 vCPUs (AMD EPYC).", "pydefect, finite-size charge corrections, 19 runs: 2 to 3 s each on 4 vCPUs (AMD EPYC), summing to 53 s.", "Its runs, timed or not, include those on the perfect crystal, and any on an element, but not those behind its hull of competing phases."]}}